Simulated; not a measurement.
{"formula": "YBi3Te6", "space_group": "P2_1/m", "property": "relaxed structure and formation energy", "method": {"name": "r²SCAN+rVV10", "program": "dft"}, "notes": ["A learned potential took the relaxation's first steps, and DFT finished it. No distortion of lower symmetry was looked for, except any that an order of spins or orbitals brings, so the crystal may be unstable against one.", "The hull is built from a list of measured and predicted phases of these elements, in the same method. Most of those were relaxed by a learned potential and then loosely by DFT, which in a few left the potential's cell as it was.", "In our tests the cohesive energies of 22 transition metals missed by 0.4 eV per atom on average, and a compound carries its elements' errors in proportion.", "Without spin–orbit coupling, which lowers free atoms of Tl, Pb, Bi and Po, the cohesive energy is too high.", "A label such as Bi1 counts that element's sites, in the structure's order.", "The formation energy is relative to hcp Y (ferromagnetic in r²SCAN+rVV10, unlike the real metal; the moments lower that metal by about 40 meV per Y atom), rhombohedral Bi and trigonal Te.", "Our list of phases has no other structure of this formula, so none was compared.", "Without spin–orbit coupling, the gap in r²SCAN+rVV10 of a compound of Pb, Bi or Po can be far wider than the real one, as it is in PbTe and Bi₂Te₃.", "With spin–orbit coupling a gap in r²SCAN+rVV10 is usually too narrow, so it needn't be nearer the real one than the gap without."], "structure": {"cell": {"a": 13.049, "b": 4.325, "c": 13.009, "beta": 109.9}, "sites": [["Y", "2e", 0.1917, 0.25, 0.042], ["Bi", "2e", 0.3407, 0.25, 0.4443], ["Bi", "2e", 0.599, 0.25, 0.1459], ["Bi", "2e", 0.9645, 0.25, 0.6958], ["Te", "2e", 0.1218, 0.25, 0.4776], ["Te", "2e", 0.2359, 0.25, 0.8075], ["Te", "2e", 0.5668, 0.25, 0.3891], ["Te", "2e", 0.6109, 0.25, 0.9208], ["Te", "2e", 0.7658, 0.25, 0.758], ["Te", "2e", 0.9691, 0.25, 0.1015]], "relaxed_in": "r²SCAN+rVV10", "before_relaxation": {"source": "a calculated one from the Alexandria database", "space_group": "P2_1/m", "cell": {"a": 13.124, "b": 4.379, "c": 13.24, "beta": 109.69}, "sites": [["Y", "2e", 0.1922, 0.25, 0.0407], ["Bi", "2e", 0.3393, 0.25, 0.439], ["Bi", "2e", 0.5995, 0.25, 0.1489], ["Bi", "2e", 0.965, 0.25, 0.7022], ["Te", "2e", 0.1182, 0.25, 0.4693], ["Te", "2e", 0.2345, 0.25, 0.8101], ["Te", "2e", 0.5725, 0.25, 0.3958], ["Te", "2e", 0.6107, 0.25, 0.9258], ["Te", "2e", 0.7641, 0.25, 0.763], ["Te", "2e", 0.9695, 0.25, 0.0985]]}}, "values": {"formation_energy_eV_per_atom": -0.577, "energy_above_hull_meV_per_atom": 45, "cohesive_energy_eV_per_atom": 3.28, "band_gap_eV": 0.79, "gap_is_direct": false, "least_direct_gap_eV": 0.86, "density_g_per_cm3": 7.13, "volume_Å3_per_atom": 34.52, "magnetic_order": "none", "formation_energy_with_spin_orbit_eV_per_atom": -0.518, "band_gap_with_spin_orbit_eV": 0.0, "states_at_fermi_level_with_spin_orbit_per_eV_per_atom": null, "dimensions_of_bonding": 3, "is_polar": false, "nearest_neighbours_Å": {"Bi–Te": 2.97, "Y–Te": 3.15}, "neighbours": {"Y": "8 Te at 3.15 to 3.29 Å", "Bi1, Bi2 and Bi3": "6 Te at 2.97 to 3.36 Å", "Te1": "3 Bi (1 at 3.03 and 2 at 3.05 Å)", "Te2": "3 Bi (2 at 2.97 and 1 at 3.34 Å) and 1 Y at 3.29 Å", "Te3": "4 Bi (2 at 3.01, 1 at 3.27 and 1 at 3.33 Å)", "Te4": "3 Bi (1 at 2.98 and 2 at 3.36 Å), 2 Y at 3.27 Å and 1 Te at 3.39 Å", "Te5": "3 Bi (1 at 2.97 and 2 at 3.32 Å), 2 Y at 3.28 Å and 1 Te at 3.39 Å", "Te6": "3 Y (2 at 3.15 and 1 at 3.25 Å) and 2 Bi at 3.29 Å"}, "lowest_mixture_of_other_formulas": [{"formula": "Bi2Te3", "space_group": "R-3m", "share_of_atoms": 0.75, "formation_energy_eV_per_atom": -0.268, "structure_is_from": "the Materials Project"}, {"formula": "Y2Te3", "space_group": "Fddd", "share_of_atoms": 0.25, "formation_energy_eV_per_atom": -1.685, "structure_is_from": "the Materials Project"}], "energy_above_that_mixture_meV_per_atom": 45}, "notes_on_the_results": {"notes": ["The values with spin–orbit coupling rest on a further run, with no atom moved. All the others leave it out. In our tests on four compounds of Pb, formation energies lay 0.12 eV per atom below measured enthalpies on average without the coupling, and 0.03 below with it. Its states at the Fermi level have no value with spin–orbit coupling, since the mesh of k-points doesn't resolve so few.", "Through its 8 Te, Y shares faces with 2 Y and 1 Bi, edges with 2 Y and 6 Bi, and corners with 6 Bi. Through its 6 Te, Bi1 shares edges with 1 Y and 6 Bi, and corners with 2 Y and 3 Bi (Bi–Te–Bi 122 to 129°). Through its 6 Te, Bi2 shares edges with 3 Y and 4 Bi, and corners with 2 Y and 5 Bi (Bi–Te–Bi 122 to 133°). Through its 6 Te, Bi3 shares a face with 1 Y, edges with 2 Y and 4 Bi, and corners with 2 Y and 2 Bi (Bi–Te–Bi 133°).", "No moments survive from a start with parallel spins.", "The band gap is indirect, from the zone-boundary point k = (0, 0, 0.5) to a point near k = (0.47, 0, −0.32). At their nearest, the two edges' k-points lie 0.26 Å⁻¹ apart. The least direct gap lies at a point near k = (0.06, 0, −0.44). Here k is in the reciprocal axes of the conventional cell.", "With spin–orbit coupling any gap is at most 0.03 eV."], "on_the_method": {"known_error": "On compounds with a large volume per atom in our tests, it missed measured formation enthalpies by 0.06 eV per atom and volumes by 1.7% on average. Its competing phases and elements may have used any of our builds. Put on one zero, their energies agreed within 0.13 meV per atom in nine of ten, but about one magnetic run in fifty ended in another state."}}, "run_times": {"relaxation_and_ground_state": ["The learned potential PET-MAD, first guess at the structure, which DFT may not use (20 atoms): 13 s on 4 vCPUs (Intel Xeon).", "r²SCAN+rVV10 single point, 2 runs (20 atoms): 14 s (18 k-points, spin-polarised) and 17 s (96 k-points) on 16 vCPUs (AMD EPYC).", "r²SCAN+rVV10 single point (20 atoms, 18 k-points): 19 s on 4 vCPUs (AMD EPYC).", "r²SCAN+rVV10 relaxation, 2 runs (20 atoms): 22 s (56 k-points, 2 steps) and 37 s (36 k-points, 9 steps) on 16 vCPUs (AMD EPYC).", "r²SCAN+rVV10 single point with band energies, 5 runs (20 atoms, 40 k-points): from 12 s (bands at 15 k-points) to 30 s (bands at 60 k-points) on 16 vCPUs (AMD EPYC), summing to 2.1 min.", "r²SCAN+rVV10+SOC single point with band energies (20 atoms, 18 k-points, bands at 16 k-points): 37 s on 16 vCPUs (AMD EPYC).", "r²SCAN+rVV10+SOC single point with density of states (20 atoms, 36 k-points, 288-point k-mesh for the density of states): 1.7 min on 16 vCPUs (AMD EPYC).", "Together these used 96 vCPU-minutes."]}}